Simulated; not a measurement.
{"formula": "Mg3NiRh2In3", "space_group": "P-62m", "property": "optical response and colour of a metal", "method": {"name": "r²SCAN", "program": "dft", "known_error": "In our tests on 21 metals, its reflectance near 633 nm missed the measured one by 4 percentage points in the median, but by 19 to 28 in copper, TiN and AuAl₂, and in an earlier test by 38 in VN."}, "notes": ["The spectrum is that of independent particles, without local fields or spin–orbit coupling. The free electrons' damping isn't calculated, but taken as 0.1 eV. The transitions between bands are smeared by 0.1 eV, and their lifetimes, which would smooth peaks and dips, are left out.", "A reflectance is a flat surface's at normal incidence, and the colour is that of its mirror reflection in daylight. They and ε are means over polarisations. The film is free-standing and has that mean ε, and the sunlight is AM1.5G. The sphere is far smaller than the wavelength, and a value for a range is a mean over photon energy. The dip is the lowest clear local minimum from 390 to 750 nm, and its place is only rough.", "The lowest plasmon is taken as the first energy at which ε₁ rises through zero with an ε₂ under 2, or under 5 if that zero is sharp. The strongest peak of energy loss can lie far higher. Over 8 eV ε₁ often grazes zero, so the plasmon can be many eV wide, and another zero could have counted. Its energy hasn't been tested against measurement."], "values": {"unscreened_plasma_energy_of_free_electrons_eV": 4.99, "least_unscreened_plasma_energy_over_polarisations_eV": 3.89, "polarisation_of_plasmon_and_onset": "across c", "lowest_plasmon_eV": 13.42, "interband_onset_eV": null, "reflectance_percent": {"450 nm": 50, "550 nm": 56, "633 nm": 62, "650 nm": 62}, "permittivity_at_633_nm": {"ε1": -7.3, "ε2": 15}, "dip_in_reflectance": {"wavelength_nm": 410, "reflectance_percent": 47}, "interband_ε2": {"0.5 eV": 94, "0.75 eV": 45, "1 eV": 33, "1.25 eV": 25, "1.5 eV": 21, "2 eV": 15, "3 eV": 12, "5 eV": 4.8}, "plasmonic_quality_−ε1/ε2_at_633_nm": 0.48, "colour_CIELAB": {"L*": 80, "a*": 3, "b*": 8, "C*": 8}, "sunlight_absorbed_by_an_opaque_piece_percent": 34, "daylight_through_a_10_nm_film_percent": 32, "width_of_hyperbolic_range_eV": 0.0, "absorption_of_a_small_sphere_in_water_um2_per_um3": {"400 to 700 nm": 20, "700 to 1350 nm": 4.5}, "mean_interband_ε2_from_800_to_2500_nm": 37}, "structure": {"cell": {"a": 7.583, "c": 3.14}, "sites": [["Mg", "3f", 0.3891, 0, 0], ["Ni", "1a", 0, 0, 0], ["Rh", "2d", "1/3", "2/3", 0.5], ["In", "3g", 0.7212, 0, 0.5]], "relaxed_in": "r²SCAN", "starting_structure": "a calculated one from the Alexandria database"}, "ground_state": {"method": "r²SCAN", "program": "dft", "energy_above_hull_meV_per_atom": 75, "magnetic_order": "none"}, "notes_on_the_results": {"notes": ["The free electrons' plasma energy is 4.99 eV (5.5 across c and 3.9 along c). The plasmon is given for light polarised across c, where the crystal conducts best. With the transitions between bands, the lowest plasmon lies at 13.42 eV, where that polarisation's ε₁ rises through zero and ε₂, with the free electrons' part, is 0.91.", "For light polarised across c, the ε₂ of the transitions between bands is already over 1 at 0.3 eV, the lowest energy that is looked at, so no onset is given. A clear window, in which it stays under 1 just above the plasmon, is looked for only where the plasmon lies under 5 eV.", "At 633 nm, by axis, ε is −9.7 + 14i across c and −2.4 + 18i along c. Depending on the polarisation, it reflects 65% across c and 55% along c, a contrast of 10 points.", "The absorption of a small sphere of it in water has no strong, clear peak between 0.5 and 5 eV, but rises to 102 μm² per μm³ by 5 eV. The sphere's plasmon needs ε₁ near −3.5 and a small ε₂.", "From 2.36 eV to 3.16 eV, ε₁ is negative for one polarisation and positive for another. But to count as hyperbolic it has to be larger in size than ε₂ in both, and no such range is 0.05 eV wide. Within that stretch it comes nearest at 3.00 eV, where ε is −2.0 + 9.6i across c and 2.8 + 16i along c."]}, "run_times": {"this_property": ["r²SCAN single point with independent-particle optics (9 atoms, 504 k-points, 125 bands, k·p interpolation between the k-points): 2.2 min on 4 vCPUs (AMD EPYC)."]}}